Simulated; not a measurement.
{"formula": "TiCoAs", "space_group": "F-43m", "property": "surface energy and band edges", "of": {"face": "(1 1 0)", "termination": "TiCoAs, with TiCoAs at 1.97 Å beneath it as cut"}, "method": {"name": "r²SCAN on a slab, with HSE06 for the band edges that are marked so", "program": "dft", "known_error": "In our tests on ten faces, ionisation energies were on average 0.4 eV off in HSE06 and 0.8 in r²SCAN, and up to 1.1 and 1.7 too low (MgO), and seven faces' affinities 0.3 and 0.4 eV off on average, and up to 0.9 and 1.2; the surface energy is untested."}, "notes": ["The slab has no spin, so any moment that Co would take up at the face is left out.", "The band edges are the crystal's own, and leave out the face's states in the gap.", "The cut breaks 18.3 Ti–As (2.78 Å), 9.1 Co–As (2.41 Å) and 9.1 Ti–Co (2.41 Å) bonds per nm², for the two new faces together.", "The slab is bare and stoichiometric. A learned potential (PET-OMat) chose its cut and starting positions, from which r²SCAN relaxed it, with its middle held. A reconstruction may have been missed.", "The remaining notes are on the crystal's structure and ground state.", "The gap in r²SCAN is typically 20 to 30% too narrow, by our tests."], "structure": {"cell": {"a": 5.566}, "sites": [["Ti", "4a", 0, 0, 0], ["Co", "4c", 0.25, 0.25, 0.25], ["As", "4b", 0.5, 0.5, 0.5]], "relaxed_in": "r²SCAN", "starting_structure": "a calculated one from the Open Quantum Materials Database", "slab": {"atoms": 33, "thickness_A": 21.6, "surface_cell": {"a": 3.94, "b": 5.57, "gamma": 90.0}}}, "values": {"surface_energy_J_per_m2": 2.2, "ionisation_energy_eV": 4.48, "electron_affinity_eV": 3.01, "ionisation_energy_hse06_eV": 4.57, "electron_affinity_hse06_eV": 2.82, "gap_at_face_eV": 0.21, "filled_surface_states_above_valence_top_eV": 0.4, "empty_surface_states_below_conduction_bottom_eV": 0.85, "tensile_surface_stress_averaged_over_directions_N_per_m": 1.4, "outer_atoms_move_out_from_slab_middle_A": {"Ti": -0.07, "Co": -0.12, "As": 0.05}}, "ground_state": {"method": "r²SCAN", "program": "dft", "energy_above_hull_meV_per_atom": 0, "magnetic_order": "none"}, "run_times": {"this_property": ["The learned potential PET-OMat, first guess at the structure, which DFT may not use (3 atoms): 9 s on 4 vCPUs (AMD EPYC).", "The learned potential PET-OMat, screening and relaxations of candidate slabs, 3 runs (at most 128 atoms): from 28 s (1 face) to 62 s (7 faces) on 16 vCPUs, summing to 2.0 min.", "r²SCAN single point, 14 runs: from 5 s (3 atoms, 288 k-points) to 67 s (24 atoms, 48 k-points, cell with vacuum) on 4 vCPUs (Intel Xeon), summing to 7.8 min.", "r²SCAN single point, 6 runs (cell with vacuum): from 28 s (21 atoms, 196 k-points) to 1.8 min (48 atoms, 100 k-points) on 16 vCPUs (Intel Xeon), summing to 5.6 min.", "r²SCAN relaxation in a fixed cell (15 atoms, 25 k-points, cell with vacuum, 4 steps): 19 s on 4 vCPUs (Intel Xeon).", "r²SCAN relaxation in a fixed cell, 7 runs (cell with vacuum): from 19 s (15 atoms, 100 k-points, 3 steps) to 76 s (48 atoms, 49 k-points, 3 steps) on 16 vCPUs (Intel Xeon), summing to 3.8 min.", "HSE06 single point with band energies (3 atoms, 7×7×7 k-mesh, bands at 6 k-points): 6 s on 16 vCPUs (Intel Xeon).", "r²SCAN single point with band energies, 2 runs (3 atoms, bands at 1 k-point): 3 s (7×7×7 k-mesh) and 3 s (6×6×6 k-mesh) on 4 vCPUs (Intel Xeon).", "r²SCAN single point with band energies, 2 runs (cell with vacuum): 2.0 min (33 atoms, 48 k-points, bands at 33 k-points) and 2.7 min (48 atoms, 100 k-points, bands at 17 k-points) on 16 vCPUs (Intel Xeon).", "HSE06 single point, 3 runs (cell with vacuum): from 48 s (24 atoms, 15 k-points) to 4.4 min (36 atoms, 16 k-points) on 16 vCPUs, summing to 6.5 min.", "Together these used 6.6 vCPU-hours.", "These runs were for 4 cuts of its faces together."]}}